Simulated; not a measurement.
{"formula": "BaRu2Ge2B", "space_group": "P4/mmm", "property": "plasma frequency and Fermi velocity", "method": {"name": "r²SCAN", "program": "The DFT code and BoltzTraP2 26.3.1", "known_error": "In our tests on 28 metals, its plasma frequencies missed the measured ones by 13% in the median and were mostly too high, most of all in the magnets Fe and FeSn, at 1.7 and 2.6 times the measured."}, "notes": ["BoltzTraP2 interpolated the bands from 168 irreducible k-points. The sums over the Fermi surface are at 300 K, without spin–orbit coupling. The plasma frequency is Drude's, unscreened. All electrons are taken to have one mean free path λ, which isn't calculated. Correlations that make electrons heavier are left out."], "values": {"plasma_frequency_eV": 3.49, "rms_fermi_velocity_1e5_m_per_s": 5.69, "resistivity_times_mean_free_path_1e-16_ohm_m2": 23.5, "lowest_plasma_frequency_eV": 2.78, "highest_plasma_frequency_eV": 3.8, "resistivity_times_mean_free_path_along_best_axis_1e-16_ohm_m2": 19.9, "resistivity_times_mean_free_path_along_worst_axis_1e-16_ohm_m2": 36.4}, "structure": {"cell": {"a": 4.174, "c": 6.377}, "sites": [["Ba", "1a", 0, 0, 0], ["Ru", "2e", 0, 0.5, 0.5], ["Ge", "2h", 0.5, 0.5, 0.2684], ["B", "1b", 0, 0, 0.5]], "relaxed_in": "r²SCAN", "starting_structure": "a calculated one from the Alexandria database"}, "ground_state": {"method": "r²SCAN", "program": "dft", "energy_above_hull_meV_per_atom": 58, "magnetic_order": "none"}, "notes_on_the_results": {"notes": ["The plasma frequency is 3.80 eV in the ab plane and 2.78 along c, with a root mean square of 3.49. On their own k-mesh, these sums have 0.27 states per eV and atom at the Fermi level.", "The resistivity times λ is 19.9 × 10⁻¹⁶ Ω m² in the ab plane and 36.4 along c, with a harmonic mean of 23.5."]}, "run_times": {"this_property": ["r²SCAN single point with band energies, 3 runs (6 atoms, 384 k-points): from 12 s (bands at 168 k-points) to 19 s (bands at 320 k-points) on 4 vCPUs (AMD EPYC), summing to 44 s.", "BoltzTraP2, band interpolation and Boltzmann transport, 2 runs (6 atoms, 3 bands): 4 s (75 irreducible k-points) and 4 s (168 irreducible k-points) on 4 vCPUs (Intel Xeon).", "Together these used 3.5 vCPU-minutes."]}}